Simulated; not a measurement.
{"formula": "K2CdSb2", "space_group": "C2/m", "property": "optical response and colour of a metal", "method": {"name": "r²SCAN+rVV10", "program": "dft", "known_error": "In our tests on 21 metals, its reflectance near 633 nm missed the measured one by 4 percentage points in the median, but by 19 to 28 in copper, TiN and AuAl₂, and in an earlier test by 38 in VN."}, "notes": ["The spectrum is that of independent particles, without local fields or spin–orbit coupling. The free electrons' damping isn't calculated, but taken as 0.1 eV. The transitions between bands are smeared by 0.1 eV, and their lifetimes, which would smooth peaks and dips, are left out.", "A reflectance is a flat surface's at normal incidence, and the colour is that of its mirror reflection in daylight. They and ε are means over polarisations. The film is free-standing and has that mean ε, and the sunlight is AM1.5G. The sphere is far smaller than the wavelength, and a value for a range is a mean over photon energy."], "caution": "The crystal's structure or ground state is in some doubt; see the notes after the results.", "values": {"unscreened_plasma_energy_of_free_electrons_eV": null, "polarisation_of_plasmon_and_onset": "none, as they are those of the mean ε", "lowest_plasmon_eV": null, "interband_onset_eV": null, "reflectance_percent": {"450 nm": 41, "550 nm": 34, "633 nm": 34, "650 nm": 34}, "permittivity_at_633_nm": {"ε1": 11, "ε2": 7.1}, "interband_ε2": {"0.5 eV": 3.5, "0.75 eV": 3.6, "1 eV": 4.3, "1.25 eV": 4.5, "1.5 eV": 6.8, "2 eV": 7.3, "3 eV": 12, "5 eV": 5.7}, "colour_CIELAB": {"L*": 66, "a*": 1, "b*": -7, "C*": 7}, "sunlight_absorbed_by_an_opaque_piece_percent": 65, "daylight_through_a_10_nm_film_percent": 42, "width_of_hyperbolic_range_eV": 0.0, "absorption_of_a_small_sphere_in_water_um2_per_um3": {"400 to 700 nm": 10, "700 to 1350 nm": 3.0}, "mean_interband_ε2_from_800_to_2500_nm": 4.5}, "structure": {"cell": {"a": 12.094, "b": 5.228, "c": 12.021, "beta": 120.07}, "sites": [["K", "4i", 0.0113, 0, 0.1869], ["K", "4i", 0.1835, 0, 0.602], ["Cd", "4i", 0.2878, 0, 0.1475], ["Sb", "4i", 0.3614, 0, 0.9473], ["Sb", "4i", 0.484, 0, 0.6111]], "relaxed_in": "r²SCAN+rVV10", "starting_structure": "a calculated one from the Alexandria database"}, "ground_state": {"method": "r²SCAN+rVV10", "program": "dft", "energy_above_hull_meV_per_atom": 45, "magnetic_order": "none"}, "notes_on_the_results": {"notes": ["In this method it is a semimetal, whose few free carriers depend on how the Fermi level is smeared. Their plasma energy comes out about 0.6 eV (0.8 along b, 0.5 at 50° from a and 0.3 at 20° from c), which is too rough to count as a value, and the plasmon gets none either.", "Up to 8 eV, the mean ε₂ of the transitions between bands has a local peak of 13 at 2.7 eV. It is already over 1 at 0.3 eV, the lowest energy that is looked at, so no onset is given.", "At 633 nm, depending on the polarisation, the reflectance runs from 30 to 36%, a contrast of 7 points by the unrounded values.", "The absorption of a small sphere of it in water has no strong, clear peak between 0.5 and 5 eV, but rises to 93 μm² per μm³ by 5 eV. The sphere's plasmon needs ε₁ near −3.5 and a small ε₂.", "From 3.17 eV to 4.73 eV, ε₁ is negative for one polarisation and positive for another. But to count as hyperbolic it has to be larger in size than ε₂ in both, and no such range is 0.05 eV wide. Within that stretch it comes nearest at 4.16 eV, where ε is −4.9 + 8.7i nearly perpendicular to the bc plane and 5.7 + 7.3i along b.", "The remaining notes are on the crystal's structure and ground state.", "The ground state's bands, in r²SCAN+rVV10, touch or overlap only slightly, and that functional can close a real gap."]}, "run_times": {"this_property": ["r²SCAN+rVV10 single point with independent-particle optics (10 atoms, 225 k-points, 156 bands, k·p interpolation between the k-points): 96 s on 16 vCPUs (Intel Xeon)."]}}